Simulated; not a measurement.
{"formula": "W4Fe2C", "space_group": "Fd-3m", "property": "orbital make-up of the electronic states", "method": {"name": "r²SCAN, with Löwdin's projections of the states", "program": "our DFT code", "known_error": "In our tests on 61 crystals, our DFT code and VASP agreed within 0.05 eV on a centre and 1 point on a share nine times in ten, but another choice of orbitals often changes a share by 10 to 60% of itself, and typically moves a centre by 0.1 eV, or by 0.3 for an early metal's d and 0.7 for a metal's p."}, "notes": ["Our DFT code projects the states on free atoms' orbitals, made orthogonal by Löwdin's method, and our own script averages over energy, so counts and shares are approximate.", "A shell's centre is the mean energy of the middle 80% of its filled states, over all its element's atoms, and its marks are the means around their 10% and 90% points. Its count includes its share of the bonds, so a formally empty shell has one too.", "Energies are from the Fermi level, and states are counted down to −12 eV, or −17 for W 5d and C 2p. A shell may have gaps between its marks, so its centre is a mean and needn't be a level. Weight in a distant band can pull a mark far out, and the centre too.", "Densities of states are of both spins, and are converged to about 5%, except beside narrow peaks and in dips. Those at the Fermi level are averaged over about 0.1 eV, so beside a steep edge they take in its tail.", "The rest of the states lies in shells that aren't named, such as most elements' outer s, or in no orbital, as between the atoms. Most metals' empty p shells aren't projected on, so their neighbours' counts and shares take in part of that weight.", "These states are calculated without spin–orbit coupling, which would split W 5d.", "The remaining notes are on the crystal's structure and ground state.", "r²SCAN puts the magnetic metals Cr, Fe and Co too low in energy beside many of their compounds, so one that has been made can seem unstable, most of all where that element is among its competing phases.", "r²SCAN can give a metal moments that are too large, or that the real one lacks, and can choose the wrong order."], "structure": {"origin_choice": 2, "cell": {"a": 11.34}, "sites": [["W", "16c", 0, 0, 0], ["W", "48f", 0.4338, 0.125, 0.125], ["Fe", "32e", 0.2092, 0.2092, 0.2092], ["C", "16d", 0.5, 0.5, 0.5]], "relaxed_in": "r²SCAN", "starting_structure": "a guess, made by putting other elements into another crystal's structure, and relaxing or resizing it with learned potentials"}, "values": {"filled_shells": {"W 5d": {"electrons_per_atom": 5.0, "centre_eV": -3.38, "lower_mark_eV": -6.4, "upper_mark_eV": -0.9}, "Fe 3d": {"electrons_per_atom": 6.7, "centre_eV": -2.92, "lower_mark_eV": -4.9, "upper_mark_eV": -0.9}, "C 2p": {"electrons_per_atom": 3.3, "centre_eV": -5.72, "lower_mark_eV": -7.7, "upper_mark_eV": -2.9}}, "states_at_the_fermi_level_per_eV_per_atom": 0.55, "mean_states_per_eV_per_atom_in_ranges_from_the_fermi_level": {"−1.5 to 0 eV": 0.69, "−0.3 to 0 eV": 0.57, "0 to 0.3 eV": 0.64, "0 to 1.5 eV": 0.75}, "shares_at_the_fermi_level_percent": {"W 5d": 55, "Fe 3d": 35, "C 2p": 2, "the rest": 7}, "states_at_the_fermi_level_per_eV_per_atom_of_its_element": {"W 5d": 0.53, "Fe 3d": 0.68, "C 2p": 0.095}}, "ground_state": {"method": "r²SCAN", "program": "our DFT code", "energy_above_hull_meV_per_atom": 107, "magnetic_order": "ferromagnetic"}, "notes_on_the_results": {"notes": ["Within 1.5 eV of the Fermi level the density of states, per eV and atom and averaged over about 0.1 eV, is highest (1.08) at +1.05 eV. Within 1.5 eV of the Fermi level it is lowest (0.25) at −0.65 eV."]}, "run_times": {"this_property": ["Our DFT code, r²SCAN single point with density of states (28 atoms, 6×6×6 k-mesh, 10×10×10 k-mesh for the density of states, spin-polarised): 2.1 min on 16 vCPUs (Intel Xeon)."]}}